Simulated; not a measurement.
{"formula": "Hf3Ni2Zn", "space_group": "P4/mmm", "property": "Bader charges", "method": {"name": "r²SCAN, with Bader's analysis of the density", "program": "our DFT code", "known_error": "In our tests on over 100 crystals, our DFT code's and VASP's mean charges of an element differed by 0.01 e in the median, and by about 0.3 e at most, in perchlorates, where our DFT code's match a calculation with all the electrons."}, "notes": ["Sites are numbered by element in the order of the structure's list, and are given only where an element's atoms differ by 0.05 e or more.", "A Bader charge is not an oxidation state: in a salt it's usually smaller, and in an alloy it also counts how the atoms share the space.", "Our own script averages the atoms' charges, and gives any maximum of the density on a bond between two like atoms of a non-metal or metalloid to those atoms.", "Electrons between the atoms, as in an electride, count as an atom's unless the density has a maximum there.", "The values leave out spin–orbit coupling."], "structure": {"cell": {"a": 3.185, "c": 9.716}, "sites": [["Hf", "1a", 0, 0, 0], ["Hf", "2g", 0, 0, 0.3218], ["Ni", "2h", 0.5, 0.5, 0.1651], ["Zn", "1d", 0.5, 0.5, 0.5]], "relaxed_in": "r²SCAN", "starting_structure": "a calculated one from the Alexandria database"}, "values": {"mean_charges_e": {"Hf": 1.32, "Ni": -1.42, "Zn": -1.1}, "charges_of_unlike_sites_e": {"Hf1": 1.39, "Hf2": 1.28}, "mean_basin_volumes_Å3": {"Hf": 14.9, "Ni": 17.6, "Zn": 18.6}}, "ground_state": {"method": "r²SCAN", "program": "our DFT code", "energy_above_hull_meV_per_atom": 100, "magnetic_order": "none"}, "run_times": {"this_property": ["Our DFT code, r²SCAN single point with Bader charges (6 atoms, 864 k-points): 25 s on 4 vCPUs (Intel Xeon)."]}}